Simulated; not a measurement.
{"film": "amorphous In–Ga–Zn oxide (In:Ga:Zn = 4:2:3)", "defect": "an oxygen vacancy", "method": "Plane-wave PAW DFT in VASP 6.6.1, with the potentials In_d, Ga_d_GW, Zn, O and H, at 450 eV, in a periodic amorphous cell of about 72 metal atoms, made self-consistent at the one k-point (¼, ¼, ¼). Each run begins with a rough one in PBEsol, which in a charged cell gives a BRMIX warning, as it starts from neutral atoms. Every run is a single point at a structure that r²SCAN relaxed in our DFT code, in a cell that a learned potential had quenched. A defect's structure is a minimum from a search about one site. It needn't be the lowest there, nor its charge the stable one. The cell has one defect for about 100 O, and a uniform background cancels any charge. Its O are matched to the perfect film's by the least movement, which also names any vacant site, and a distance from the defect is from the nearest of that site and its H. The O K edge is the absorption of X-rays by one O's 1s electron, in the dipole approximation, as the mean of three polarisations. The cell is made self-consistent, without spin, with a whole 1s electron or half of one taken from that O and from the cell, in the meta-GGA r²SCAN or LAK. With that density held, the empty levels are found at four special k-points. A line's energy is its level, plus the cost in total energy of the whole hole in the same functional, plus one constant for each method, which puts crystalline ZnO's highest peak at 537.6 eV, the median of seven published spectra, which span 1.1 eV. Lines are Gaussians, 1 eV wide at half height, and there are no vibrations or excitations of a second electron. Everything is for 528 to 548 eV. The edge is where the cross-section first reaches 0.25 Mb, the mean energy is weighted by it, and a peak is a maximum that stands out by 3% of the highest. An initial-state shift is the depth of r²SCAN's 1s level with no hole, less the mean in the perfect cell. For that, the levels of the half of the atoms that lie furthest from the defect are aligned with the perfect cell's. The O is the hydroxyl's, or at a vacancy the one within 4 Å whose level the vacancy changes most, up or down. It's compared with the O at the same site of the perfect film. A film's spectrum would be the mean over all its O. In, Ga and Zn count as bonded to O within 2.65, 2.35 and 2.5 Å, and to H within 2.45, 2.2 and 2.25, and H to O within 1.3.", "film's_making": "The film is modelled by 6 cubic, periodic and stoichiometric cells of 168 atoms, with no surface and no hydrogen of their own. A learned potential cooled each from a melt, at 10 K/ps from 1,900 to 700 K, at no pressure. 2 more of this film's cells were dropped for beginning to crystallise. r²SCAN relaxed the cells to zero pressure, though a cube keeps a shear stress of about 1 GPa, and aged them: it put a vacancy (neutral, and +2) or a proton at each O, or a hydride beside each metal atom, relaxed, undid that and relaxed again, and kept any form that was over 0.04 eV lower with no O–O or metal–metal bond. A wider search can still find lower ones. A sputtered or ALD film isn't made so, and its structure may differ.", "known_errors": "At three sites in r²SCAN with a whole hole, a 3×3×3 mesh in place of the four k-points changed the cross-section by 1% on average, and moved the edge and peaks by at most 0.1 eV, though a faint peak can come or go. No larger cell was tried, and no second code has repeated a spectrum.", "lab_check": "Six measured peaks of crystalline β-Ga₂O₃, In₂O₃ and Mg(OH)₂ were compared with our nearest ones. On the scale that we had fixed beforehand, from the highest peaks of ZnO and MgO, r²SCAN's with a whole hole were 1.0 eV off on average, or 30% of the peaks' spacing, which misses our bar of 15%. That matched different peaks of MgO, so after seeing the spectra we set the scale here on ZnO alone. On it the miss is 0.5 eV (15%) with a whole hole in either functional, which is no fresh test. Half a hole does as well on the oxides, but gives no separate first peak in the hydroxide. The heights weren't checked, and we found no measured spectrum of a film like these or of a defect.", "series": "O K edges: oxygen vacancies in amorphous In–Ga–Zn oxide (In:Ga:Zn = 4:2:3)", "cell": {"name": "cell 2, site 113", "atoms_with_no_defect": "In32 Ga16 Zn24 O96", "side_Å": 12.93, "film's_density_g/cm³": 6.04}, "charge": "0", "metals_about_the_vacant_site_in_the_perfect_film": "In3", "atoms_within_4_Å_of_the_defect_or_described_below,_by_their_numbers_in_this_cell,_xyz_in_Å": "the vacant site: 0.00 0.00 0.00; In 14: -0.28 1.57 0.36; In 15: -0.08 -1.03 1.72; In 3: 0.35 -0.78 -2.05; O 94: 1.20 -2.08 -0.51; O 87: 2.03 -0.60 1.85; O 141: -2.29 -0.95 1.52; O 136: -1.49 -1.70 -1.84; O 88: -2.03 1.87 -0.95; Ga 44: 2.69 -1.33 0.32; Zn 57: -2.58 -1.81 -0.19; O 112: 0.36 2.74 -1.60; O 109: 1.74 2.74 0.44; O 120: 3.32 -0.08 -0.84; O 158: 1.89 0.40 -2.87; O 95: -1.07 2.70 1.91; O 159: -1.27 0.57 -3.19; In 16: 2.54 1.95 -1.40; O 153: -0.15 -3.22 1.57; Ga 36: -1.09 2.37 -2.64; O 110: -0.50 -0.77 3.73; Ga 41: 0.76 -3.85 0.01", "about_this_form": ["In r²SCAN this form's highest filled level lies 0.3 to 0.7 eV under the conduction edge. "], "O": "atom 94", "is": "the most changed O within 4 Å", "neighbours_(and_how_many_O_each_metal_has)": "Ga at 1.86 Å (4 O), Ga at 1.90 Å (4 O), In at 2.18 Å (5 O)", "from_the_defect_Å": 2.46, "in_the_perfect_film": "Ga at 1.85 Å (4 O), Ga at 1.85 Å (4 O), In at 2.21 Å (6 O)", "moved_from_there_Å": 0.35, "initial-state_shift_in_r²SCAN_eV": 0.32, "of_which_the_change_from_the_perfect_film_eV": 0.41, "absorption_in_the_perfect_film": {"cross-section_in_Mb_at_every_0.5_eV_from_528_eV": {"r²SCAN, whole hole": "0.00 0.00 0.00 0.00 0.00 0.00 0.02 0.05 0.12 0.23 0.39 0.58 0.74 0.87 0.99 1.03 0.98 0.87 0.89 0.99 0.97 0.96 0.94 0.79 0.60 0.48 0.42 0.40 0.41 0.41 0.36 0.34 0.33 0.28 0.26 0.31 0.35 0.35 0.34 0.31 0.30", "r²SCAN, half a hole": "0.00 0.00 0.00 0.00 0.00 0.02 0.05 0.09 0.15 0.24 0.36 0.48 0.55 0.67 0.86 1.01 0.92 0.83 1.00 1.18 1.15 1.23 1.27 1.13 0.93 0.74 0.61 0.56 0.54 0.49 0.44 0.43 0.38 0.33 0.35 0.40 0.42 0.41 0.37 0.35 0.35", "LAK, whole hole": "0.00 0.00 0.00 0.00 0.00 0.00 0.02 0.06 0.12 0.22 0.38 0.56 0.72 0.87 0.98 1.01 0.95 0.83 0.85 0.96 0.94 0.93 0.92 0.76 0.59 0.47 0.41 0.39 0.41 0.40 0.35 0.33 0.32 0.27 0.26 0.30 0.33 0.34 0.33 0.30 0.29"}, "peaks_in_eV_(and_Mb)": {"r²SCAN, whole hole": "535.5 (1.03), 537.6 (1.00), 546.4 (0.35)", "r²SCAN, half a hole": "535.5 (1.01), 538.8 (1.28), 546.2 (0.42)", "LAK, whole hole": "535.4 (1.01), 537.6 (0.97), 546.5 (0.34)"}, "edge_eV": {"r²SCAN, whole hole": 532.58, "r²SCAN, half a hole": 532.56, "LAK, whole hole": 532.6}, "mean_energy_eV": {"r²SCAN, whole hole": 538.7, "r²SCAN, half a hole": 539.12, "LAK, whole hole": 538.69}}, "absorption_with_the_defect": {"cross-section_in_Mb_at_every_0.5_eV_from_528_eV": {"r²SCAN, whole hole": "0.00 0.00 0.00 0.00 0.00 0.01 0.05 0.16 0.24 0.27 0.42 0.58 0.70 0.78 0.84 0.88 1.02 1.03 0.92 0.94 1.00 0.94 0.83 0.71 0.62 0.53 0.44 0.40 0.37 0.35 0.33 0.31 0.31 0.30 0.29 0.30 0.32 0.36 0.38 0.37 0.36", "r²SCAN, half a hole": "0.00 0.00 0.00 0.00 0.01 0.04 0.14 0.23 0.25 0.31 0.40 0.50 0.58 0.67 0.74 0.87 0.98 0.95 1.00 1.20 1.24 1.19 1.13 1.03 0.90 0.75 0.62 0.53 0.49 0.45 0.40 0.38 0.36 0.34 0.35 0.36 0.40 0.42 0.43 0.42 0.39", "LAK, whole hole": "0.00 0.00 0.00 0.00 0.00 0.01 0.05 0.17 0.23 0.27 0.42 0.58 0.70 0.77 0.81 0.85 0.99 1.00 0.90 0.92 0.95 0.89 0.80 0.68 0.60 0.52 0.44 0.39 0.36 0.34 0.32 0.30 0.31 0.30 0.29 0.30 0.32 0.35 0.38 0.37 0.34"}, "peaks_in_eV_(and_Mb)": {"r²SCAN, whole hole": "536.2 (1.05), 538.0 (1.00)", "r²SCAN, half a hole": "536.1 (0.99), 537.8 (1.25), 547.1 (0.43)", "LAK, whole hole": "536.2 (1.02), 537.9 (0.95), 547.0 (0.38)"}, "edge_eV": {"r²SCAN, whole hole": 532.35, "r²SCAN, half a hole": 531.85, "LAK, whole hole": 532.4}, "mean_energy_eV": {"r²SCAN, whole hole": 538.67, "r²SCAN, half a hole": 538.97, "LAK, whole hole": 538.67}}, "change_from_the_perfect_film_eV": {"edge": {"r²SCAN, whole hole": -0.23, "r²SCAN, half a hole": -0.71, "LAK, whole hole": -0.2}, "mean energy": {"r²SCAN, whole hole": -0.03, "r²SCAN, half a hole": -0.15, "LAK, whole hole": -0.02}}, "run_times": ["r²SCAN ground state, with core levels and field gradients, in VASP, 2 runs (167 to 168 atoms): 508 to 797 s each on 16 vCPUs (AMD EPYC, Intel Xeon).", "r²SCAN single point with a core hole, and its absorption at that density, in VASP, 2 runs (167 to 168 atoms): 2,199 to 2,789 s each on 16 vCPUs (AMD EPYC).", "r²SCAN single point with half a core hole, and its absorption at that density, in VASP, 2 runs (167 to 168 atoms): 1,405 to 2,315 s each on 16 vCPUs (AMD EPYC, Intel Xeon).", "LAK single point with a core hole, and its absorption at that density, in VASP, 2 runs (167 to 168 atoms): 2,644 to 3,272 s each on 16 vCPUs (AMD EPYC).", "LAK ground state, with core levels and field gradients, in VASP, 2 runs (167 to 168 atoms): 554 to 656 s each on 16 vCPUs (AMD EPYC, Intel Xeon)."]}